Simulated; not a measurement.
{"formula": "CaPt5Si3", "space_group": "Cmcm", "property": "electric field gradients and quadrupole couplings", "method": {"name": "r²SCAN", "program": "dft", "known_error": "These runs use's own PAW data, which differ from the ground state's."}, "notes": ["The gradients are for atoms at rest. Vzz is the tensor's principal value of largest size. A coupling is the size of eQVzz/h, for the isotope's tabulated quadrupole moment Q (Stone, IAEA, INDC(NDS)-0833, 2021). A site's number counts its element's sites in the structure's order.", "Spin–orbit coupling is left out, which can move the gradients at and beside Pt. In our tests it moved some heavy elements' by next to nothing, and Bi's in Bi₂Se₃ by over half."], "caution": "Some of these results are doubtful; see the notes after them.", "values": {"sites": {"Ca": {"Vzz_1e21_V_per_m2": 0.28, "asymmetry": 0.3, "isotope": "43Ca", "quadrupole_coupling_size_MHz": 0.281, "highest_NQR_line_MHz": 0.06}, "Pt1": {"Vzz_1e21_V_per_m2": 13.1, "asymmetry": 0.32, "Vzz_axis": "at 59° to its shortest bond (to Si)"}, "Pt2": {"Vzz_1e21_V_per_m2": -15.3, "asymmetry": 0.03, "Vzz_axis": "at 17° to its shortest bond (to Si)"}, "Pt3": {"Vzz_1e21_V_per_m2": -21.4, "asymmetry": 0.89, "Vzz_axis": "along c (towards a neighbouring Pt)"}, "Si1": {"Vzz_1e21_V_per_m2": 2.83, "asymmetry": 0.01}, "Si2": {"Vzz_1e21_V_per_m2": -3.82, "asymmetry": 0.04}}}, "structure": {"cell": {"a": 3.916, "b": 12.455, "c": 12.648}, "sites": [["Ca", "4c", 0, 0.1521, 0.25], ["Pt", "4a", 0, 0, 0], ["Pt", "8f", 0, 0.208, 0.5786], ["Pt", "8f", 0, 0.449, 0.1446], ["Si", "4c", 0, 0.8839, 0.25], ["Si", "8f", 0, 0.386, 0.5407]], "relaxed_in": "r²SCAN", "starting_structure": "a calculated one from the Alexandria database"}, "ground_state": {"method": "r²SCAN", "program": "dft", "energy_above_hull_meV_per_atom": 81, "magnetic_order": "none"}, "notes_on_the_results": {"notes": ["By Löwdin's projections in the DFT code, Pt1's d orbitals hold 9.00 electrons, and dxy + dx²−y² − (dxz + dyz)/2 − dz² is −0.10, with z along the axis of Vzz; Pt2's d orbitals hold 9.03 electrons, and dxy + dx²−y² − (dxz + dyz)/2 − dz² is +0.13, with z along the axis of Vzz; Pt3's d orbitals hold 8.99 electrons, and dxy + dx²−y² − (dxz + dyz)/2 − dz² is +0.04, with z along the axis of Vzz. These counts move charge from anions to cations, so they compare only between sites with like neighbours, and to about 0.03 electron. A positive imbalance makes Vzz more positive, but uneven p orbitals, which aren't counted, often outweigh it.", "The gradient at Pt1, Pt2 and Pt3 is what is left of large parts that cancel.", "At Ca, Si1 and Si2, a coarser mesh of k-points may change the gradient by up to a quarter, or by 0.04 × 10²¹ V/m² where it is small.", "We haven't compared a gradient at Pt1, Pt2 and Pt3 with measurement, so the known error doesn't cover it.", "Where the asymmetry is near 1, Vzz's sign and axis say little."]}, "run_times": {"this_property": ["r²SCAN single point with electric field gradients (18 atoms, 640 k-points): 2.4 min on 4 vCPUs (Intel Xeon).", "r²SCAN single point with electric field gradients on a coarser k-mesh as a check (18 atoms, 324 k-points): 88 s on 4 vCPUs (Intel Xeon).", "r²SCAN single point (18 atoms, 324 k-points): 60 s on 16 vCPUs (Intel Xeon).", "Together these used 32 vCPU-minutes."]}}